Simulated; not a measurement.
{"formula": "TiPd5Al4", "space_group": "P4/mmm", "property": "electric field gradients and quadrupole couplings", "method": {"name": "r²SCAN", "program": "our DFT code", "known_error": "In our tests on 74 crystals, none a known magnet or with a U, 83 quadrupole couplings lay typically 10% from the measured ones, but small ones can be far off, and in four salts with nearly degenerate d orbitals Fe's Mössbauer splittings were mostly 1.6 to 3 times too large."}, "notes": ["The gradients are for atoms at rest. Vzz is the tensor's principal value of largest size. A coupling is the size of eQVzz/h, for the isotope's tabulated quadrupole moment Q (Stone, IAEA, INDC(NDS)-0833, 2021). A site's number counts its element's sites in the structure's order.", "The gradients are those of the magnetic state, whose order, uneven filling of the orbitals or slight distortion can give a site a gradient or an asymmetry that the structure's symmetry forbids. Where it makes a site's atoms differ, the largest is given. An NQR line leaves out the hyperfine field of that order, which would split it.", "The remaining notes are on the crystal's structure and ground state.", "r²SCAN can give a metal moments that are too large, or that the real one lacks, and can choose the wrong order."], "caution": "Some of these results are doubtful; see the notes after them.", "structure": {"cell": {"a": 2.992, "c": 16.195}, "sites": [["Ti", "1a", 0, 0, 0], ["Pd", "1d", 0.5, 0.5, 0.5], ["Pd", "2h", 0.5, 0.5, 0.1148], ["Pd", "2h", 0.5, 0.5, 0.3054], ["Al", "2g", 0, 0, 0.2073], ["Al", "2g", 0, 0, 0.4027]], "relaxed_in": "r²SCAN", "starting_structure": "a calculated one from the Alexandria database"}, "values": {"sites": {"Ti": {"Vzz_1e21_V_per_m2": 1.02, "asymmetry": 0.0, "isotope": "49Ti", "quadrupole_coupling_size_MHz": 6.11, "highest_NQR_line_MHz": 1.31}, "Pd1": {"Vzz_1e21_V_per_m2": 2.15, "asymmetry": 0.0, "isotope": "105Pd", "quadrupole_coupling_size_MHz": 34.4, "highest_NQR_line_MHz": 10.3}, "Pd2": {"Vzz_1e21_V_per_m2": null}, "Pd3": {"Vzz_1e21_V_per_m2": 0.72, "asymmetry": 0.0, "isotope": "105Pd", "quadrupole_coupling_size_MHz": 11.6, "highest_NQR_line_MHz": 3.47}, "Al1": {"Vzz_1e21_V_per_m2": 0.11, "asymmetry": 0.0, "Vzz_axis": "along c", "isotope": "27Al", "quadrupole_coupling_size_MHz": 0.381, "highest_NQR_line_MHz": 0.114}, "Al2": {"Vzz_1e21_V_per_m2": -0.06, "asymmetry": 0.0, "Vzz_axis": "along c", "isotope": "27Al", "quadrupole_coupling_size_MHz": 0.203, "highest_NQR_line_MHz": 0.061}}}, "ground_state": {"method": "r²SCAN", "program": "our DFT code", "energy_above_hull_meV_per_atom": 36, "magnetic_order": "antiferromagnetic", "kind_of_order_is_decided_in_this_method": false}, "notes_on_the_results": {"notes": ["In 10²¹ V/m², Vzz comes out as −0.08 (asymmetry 0.00) at Pd2. That isn't given as a value, since it changes much with the k-points.", "At Al2, a coarser mesh of k-points changes the gradient by 32%.", "By Löwdin's projections, Al1's p orbital along the axis of Vzz holds 0.82 electrons, and the two across it 0.76 each on average; Al2's p orbital along the axis of Vzz holds 0.77 electrons, and the two across it 0.76 each on average. These counts move charge from anions to cations, so they compare only between sites with like neighbours, and to about 0.03 electron. In our tests an imbalance of under 0.2 electron followed the gradient poorly.", "The gradient at Pd1 and Pd3 is what is left of large parts that cancel. In our repeats of gradients over 0.3 × 10²¹ V/m² that passed our other checks, our DFT code's and VASP's sizes differed by over a quarter at 3 of 36 sites of Pd and 12 of 55 of Pt.", "At Ti, Pd1 and Pd3, a coarser mesh of k-points may change the gradient by up to a quarter, or by 0.04 × 10²¹ V/m² where it is small.", "The remaining notes are on the crystal's structure and ground state.", "The magnetic order is undecided, since the lowest states are too close to rank with confidence."]}, "run_times": {"this_property": ["Our DFT code, r²SCAN single point with electric field gradients, 2 runs (20 atoms, spin-polarised): 24 s (288 k-points) and 42 s (648 k-points) on 16 vCPUs (AMD EPYC).", "Our DFT code, r²SCAN single point (20 atoms, 288 k-points, spin-polarised): 19 s on 16 vCPUs (AMD EPYC).", "Together these used 23 vCPU-minutes."]}}